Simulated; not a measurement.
{"formula": "Tl8Bi", "space_group": "I4/mmm", "property": "optical response and colour of a metal", "method": {"name": "r²SCAN", "program": "dft", "known_error": "In our tests on 21 metals, its reflectance near 633 nm missed the measured one by 4 percentage points in the median, but by 19 to 28 in copper, TiN and AuAl₂, and in an earlier test by 38 in VN."}, "notes": ["The spectrum is that of independent particles, without local fields or spin–orbit coupling. The free electrons' damping isn't calculated, but taken as 0.1 eV. The transitions between bands are smeared by 0.1 eV, and their lifetimes, which would smooth peaks and dips, are left out.", "A reflectance is a flat surface's at normal incidence, and the colour is that of its mirror reflection in daylight. They and ε are means over polarisations. The film is free-standing and has that mean ε, and the sunlight is AM1.5G. The sphere is far smaller than the wavelength, and a value for a range is a mean over photon energy.", "The lowest plasmon is taken as the first energy at which ε₁ rises through zero with an ε₂ under 2, or under 5 if that zero is sharp. The strongest peak of energy loss can lie far higher. Over 8 eV ε₁ often grazes zero, so the plasmon can be many eV wide, and another zero could have counted. Its energy hasn't been tested against measurement."], "caution": "The crystal's structure or ground state is in some doubt; see the notes after the results.", "structure": {"cell": {"a": 11.103, "c": 4.463}, "sites": [["Tl", "8h", 0.3358, 0.3358, 0], ["Tl", "8i", 0.3321, 0, 0], ["Bi", "2a", 0, 0, 0]], "relaxed_in": "r²SCAN", "starting_structure": "a calculated one from the Alexandria database"}, "values": {"unscreened_plasma_energy_of_free_electrons_eV": 5.76, "least_unscreened_plasma_energy_over_polarisations_eV": 5.55, "polarisation_of_plasmon_and_onset": "none, as they are those of the mean ε", "lowest_plasmon_eV": 10.3, "interband_onset_eV": null, "reflectance_percent": {"450 nm": 72, "550 nm": 72, "633 nm": 73, "650 nm": 73}, "permittivity_at_633_nm": {"ε1": -18, "ε2": 21}, "interband_ε2": {"0.5 eV": 116, "0.75 eV": 63, "1 eV": 48, "1.25 eV": 35, "1.5 eV": 27, "2 eV": 19, "3 eV": 8.6, "5 eV": 3.8}, "plasmonic_quality_−ε1/ε2_at_633_nm": 0.86, "colour_CIELAB": {"L*": 88, "a*": 1, "b*": 0, "C*": 1}, "sunlight_absorbed_by_an_opaque_piece_percent": 23, "daylight_through_a_10_nm_film_percent": 21, "width_of_hyperbolic_range_eV": 0.0, "absorption_of_a_small_sphere_in_water_um2_per_um3": {"400 to 700 nm": 13, "700 to 1350 nm": 2.9}, "mean_interband_ε2_from_800_to_2500_nm": 53}, "ground_state": {"method": "r²SCAN", "program": "dft", "energy_above_hull_meV_per_atom": 10, "magnetic_order": "none"}, "notes_on_the_results": {"notes": ["The free electrons' plasma energy is 5.76 eV (5.6 across c and 6.1 along c). With the transitions between bands, the lowest plasmon lies at 10.30 eV, where the mean ε₁ rises through zero and ε₂, with the free electrons' part, is 0.51.", "The mean ε₂ of the transitions between bands is already over 1 at 0.3 eV, the lowest energy that is looked at, so no onset is given. A clear window, in which it stays under 1 just above the plasmon, is looked for only where the plasmon lies under 5 eV.", "The absorption of a small sphere of it in water has no strong, clear peak between 0.5 and 5 eV, but rises to 138 μm² per μm³ by 5 eV. The sphere's plasmon needs ε₁ near −3.5 and a small ε₂.", "The remaining notes are on the crystal's structure and ground state.", "The crystal's relaxation moved far from the starting structure."]}, "run_times": {"this_property": ["r²SCAN single point with independent-particle optics (9 atoms, 320 k-points, 80-point k-mesh for the optics, 137 bands, k·p interpolation between the k-points): 1.9 min on 4 vCPUs (Intel Xeon)."]}}